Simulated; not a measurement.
{"formula": "Ca3Ga2N4", "space_group": "C2/c", "property": "point defect", "of": {"defect": "C on N's site", "site": ["N", "8f", 0.1178, 0.325, 0.0185]}, "method": {"name": "HSE06 supercell at one k-point, with the atoms held where r²SCAN left them after a search in PBEsol, and corrected for its size", "program": "VASP 6.6.1, with our DFT code for the band gap and the permittivities, and pydefect 0.10.1 for the correction", "known_error": "Only two deep acceptors' levels were checked, which were 0.06 and 0.13 eV deeper than measured."}, "notes": ["Only the nearest neighbours are listed, so longer bonds may be left out.", "The remaining notes are on the crystal's structure and ground state.", "The gap in r²SCAN is typically 20 to 30% too narrow, by our tests."], "caution": "Some of these results are doubtful; see the notes after them.", "structure": {"cell": {"a": 10.628, "b": 8.321, "c": 5.553, "beta": 91.19}, "sites": [["Ca", "4e", 0, 0.1016, 0.25], ["Ca", "8f", 0.1163, 0.3647, 0.5449], ["Ga", "8f", 0.203, 0.1192, 0.9054], ["N", "8f", 0.1178, 0.325, 0.0185], ["N", "8f", 0.158, 0.0812, 0.568]], "relaxed_in": "r²SCAN", "starting_structure": "a measured one from the Crystallography Open Database"}, "values": {"host_band_gap_eV": 3.18, "stable_charges": [0, -1], "transition_levels": [{"charges": "0/-1", "above_valence_band_eV": 1.09, "below_conduction_band_eV": 2.09}]}, "ground_state": {"method": "r²SCAN", "program": "our DFT code", "energy_above_hull_meV_per_atom": 0, "magnetic_order": "none"}, "notes_on_the_results": {"notes": ["Charges from +1 to −1 were calculated, in a supercell of 72 atoms whose images lie 10.0 Å apart. There, at one mean-value k-point, away from Γ, VASP relaxed seven defect structures with PBEsol, and then, with r²SCAN, the best at each charge that the defect held. A relaxation stops, often at its first step in the second functional, once it is predicted to gain under 4 meV more in the first or 8 meV in the second, and that gain is counted. One that runs out of steps may have up to 50 meV left. The size correction (after Kumagai and Oba) uses a static permittivity of 16 to 23 by axis. Of two sites it is on the one that is lowest at a charge of −1, by 0.38 eV in PBEsol. Its other charges were started only there, and on another site its levels may differ.", "VASP then ran HSE06 on two of the defect's structures and on the perfect cell, with the atoms held. Those are the states that were stable in r²SCAN or might become so, and the hybrid hasn't tested any other charge. The valence-band top is the perfect cell's highest level, moved by r²SCAN's step from its k-point to the true top, and the gap of 3.2 eV is HSE06's by our DFT code.", "As the Fermi level rises through the gap, the defect's charge goes from 0 to −1. (0/−1) lies 1.09 eV above the valence-band top and 2.09 eV below the conduction-band bottom. No positive state was found to be stable in the gap.", "Counting from the valence-band top, the study from r²SCAN's energies, in the same gap, has (0/−1) at 1.14 eV.", "At a charge of −1, it has 2 Ga at 2.00 to 2.05 Å and 5 Ca at 2.51 to 2.79 Å, where N had 2 Ga at 2.00 to 2.04 Å and 5 Ca at 2.53 to 2.94 Å. At a charge of 0, with one unpaired electron and 64% of the atoms' spin on one C, it has 2 Ga at 2.03 to 2.07 Å and 5 Ca at 2.61 to 2.93 Å, where N had 2 Ga at 2.00 to 2.04 Å and 5 Ca at 2.53 to 2.94 Å.", "HSE06 often makes so wide a gap too narrow, by a few tenths of an eV or, in the widest, by over 2 eV, so levels may lie further from one edge or both than is given, and one just inside the true gap may be missed."]}, "run_times": {"this_property": ["Our DFT code, r²SCAN single point (18 atoms, 36 k-points): 9 s on 4 vCPUs (AMD EPYC).", "Our DFT code, HSE06 single point (18 atoms, 36 k-points): 60 s on 16 vCPUs (AMD EPYC).", "Our DFT code, r²SCAN single point with band energies (18 atoms, 90 k-points, bands at 4 k-points): 18 s on 4 vCPUs (AMD EPYC).", "Our DFT code, r²SCAN DFPT Γ-point phonons, permittivity and Born charges with their ground state (18 atoms, 72 k-points, further k-points of its own for the field's response): 47 s on 16 vCPUs (AMD EPYC).", "pydefect, finite-size charge corrections, 8 runs: 2 to 3 s each on 4 vCPUs, summing to 19 s.", "Its runs, timed or not, include those on the perfect crystal, and the semilocal search for the defect's structures."]}}